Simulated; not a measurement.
{"formula": "RhVO4", "space_group": "Cmcm", "property": "large polarons", "method": {"name": "r²SCAN, by Fröhlich's model and Feynman's solution of it, from the band masses, the Born charges and the vibrations at Γ", "program": "dft", "known_error": "In our tests on six simple semiconductors and halides, the electrons' coupling lay within 20% of the value that follows from measurements in five (listed by Devreese, arXiv:cond-mat/0004497) and was half of it in CuCl (whose measured phonon we took from memory), and holes, edges of d or f bands and compounds of Pb, Bi or Po weren't tested."}, "notes": ["Masses are in electron masses, at the polar phonons' energy from each band edge, and α is the Fröhlich coupling. The model leaves out short-range forces, which can trap a carrier whatever its α.", "Here k is in the reciprocal vectors of the cell that is given."], "caution": "Some of these results are doubtful; see the notes after them.", "values": {"electron_frohlich_coupling": 0.658, "electron_polaron_binding_meV": 63, "electron_polaron_mass_m_e": 2.0, "hole_frohlich_coupling": 0.658, "hole_polaron_binding_meV": 62, "hole_polaron_mass_m_e": 2.2, "mean_longitudinal_polar_phonon_meV": 93}, "structure": {"cell": {"a": 5.555, "b": 8.363, "c": 6.203}, "sites": [["Rh", "4a", 0, 0, 0], ["V", "4c", 0, 0.3536, 0.25], ["O", "8f", 0, 0.2356, 0.0357], ["O", "8g", 0.2344, 0.9778, 0.25]], "relaxed_in": "r²SCAN", "starting_structure": "a calculated one from the Open Quantum Materials Database"}, "ground_state": {"method": "r²SCAN", "program": "dft", "energy_above_hull_meV_per_atom": 0, "magnetic_order": "none"}, "notes_on_the_results": {"notes": ["ε∞ is 7.03 and ε₀ is 9.68, and 1/ε∞ − 1/ε₀, as a mean over directions, is 0.0388. The longitudinal polar modes that screen most lie between 66 and 116 meV.", "Electrons, at Γ: the conductivity mass is 1.8, and α uses ⟨√m⟩² = 1.9. Summed over the polar modes, α is 0.66, and with a mean phonon of 95 meV the length √(ħ/2mω) is 4.7 Å. That is only a few atomic spacings, so the model's values are rough. The polaron is bound by 62.8 meV, and its mass is 2.0. With the band's anisotropy, the coupling adds to the polaron's mass, to first order, as α = 0.76 would in a round band. By direction and band, the masses run from about 0.96 to 5.5 or more, so one mass stands for them only roughly.", "Holes, at the zone-boundary point k = (0.5, 0.5, 0): the conductivity mass is 1.9, and α uses ⟨√m⟩² = 2.0. Summed over the polar modes, α is 0.66, and with a mean phonon of 93 meV the length √(ħ/2mω) is 4.5 Å. That is only a few atomic spacings, so the model's values are rough. The polaron is bound by 61.9 meV, and its mass is 2.2. With the band's anisotropy, the coupling adds to the polaron's mass, to first order, as α = 0.85 would in a round band. By direction and band, the masses run from about 0.85 to 10 or more, so one mass stands for them only roughly.", "Each band within 0.12 eV of an edge is calculated out to 0.4 Å⁻¹ from it, and interpolated smoothly between the calculated directions. The conductivity mass is from the carriers' mean squared speed in those bands, by Boltzmann's weights. Their kT is set to two fifths of the phonons' energy, so that a parabolic band's current would be carried at that energy.", "For the coupling and the range of masses, a band is taken as a parabola in each direction, which understates α and the polaron's mass where it flattens further out. Where it doesn't reach the phonons' energy, the parabola is fitted where it comes nearest to that, and is rough. In the coupling, a split-off band counts by its Boltzmann factor at 300 K, or is left out if it's over 0.04 eV away and flat in some direction. A polaron's mass is the conductivity mass times the factor that Feynman's whole solution gives for the ellipsoid that best fits its band.", "With so narrow a calculated gap, ε∞ and a light band's mass can be far off, and the polarons' values with them.", "The remaining notes are on the crystal's structure and ground state.", "In our tests on compounds of Rh, Ir, Pd, Pt or Au with oxygen or a halogen, so narrow a gap in r²SCAN was typically 45 to 65% narrower than HSE06's, which may itself be too wide."]}, "run_times": {"this_property": ["r²SCAN DFPT Γ-point phonons, permittivity and Born charges with their ground state (12 atoms, 144 k-points, further k-points of its own for the field's response): 46 s on 16 vCPUs (Intel Xeon).", "r²SCAN single point with band energies, 2 runs (12 atoms, 144 k-points): 20 s (bands at 56 k-points) and 24 s (bands at 91 k-points) on 4 vCPUs (Intel Xeon).", "Together these used 15 vCPU-minutes."]}}